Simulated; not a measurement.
{"material": "amorphous SiO₂/largely crystalline HfO₂ with an oxide layer of 50% La and 50% U", "family": "dipole layers between amorphous silica and largely crystalline hafnia", "design": {"dopant": "U", "codopant": "La", "share": 50}, "added_cations_1e14_per_cm2": {"La": 3.63, "U": 3.63}, "method": "Learned potentials made this structure. NEP89 quenched the two films, and PET-MAD relaxed them, and then, with every mass set to 25 u, melted the middle of the stack at 5000 K, held it at 3200 K for 4.5 ps, cooled it to 1400 K in 9 ps and then to 100 K, and relaxed it. r²SCAN at 500 eV (PAW, Γ point, dipole correction) then relaxed it for up to 12 steps, towards 0.12 eV/Å. Atoms tagged 0 stayed where the potentials put them, and those tagged 2 moved as one body. The undoped stacks' and crystalline oxides' values were calculated beforehand in the DFT code, with the same PAW files. A threshold shift is the vacuum step of a blank, which is the same stack with a layer of HfO₂, less this stack's.", "check_against_measurements": "This method missed its check: for six elements, differences between mean shifts were 0.32 V off, where 0.25 was allowed and predicting no change gives 0.44. That supports a large change's direction, and not its size. The other quantities are unchecked. No measured shift was compared for U.", "limits": "There is no silicon channel, gate metal or fixed charge, and the layer was put at the interface by hand. The potentials have no explicit long-range electrostatics. PET-MAD's energies favour large dipoles more than r²SCAN's do, so it probably exaggerates differences between layers. The slab's free faces can set its gap. The melt's height is fixed by an assumed volume for each oxide, which the added thickness mostly repeats.", "note": "This is one small glass. Its step scatters from glass to glass by 0.6 to 1.2 V, depending on the layer, so only the mean of many is a prediction. A state's shares are as the DFT code divides it among the atoms, and another division would give other shares.", "zero_of_the_shifts": "The blank only adds HfO₂ to HfO₂, which should shift nothing, yet its vacuum step lies 0.26 ± 0.05 V from that of the stack with no layer, for an unknown cause. So the zero of these shifts is unsure by about that much, and those from the blank were mostly more negative than the measured ones.", "threshold_shift_of_all_cells_V": {"mean": -0.339, "standard_error": 0.064, "cells": 125, "mean_from_the_stack_with_no_layer": -0.081}, "r2SCAN": {"vacuum_step_hafnia_less_silica_eV": -1.54, "slab_gap_eV": 1.359, "highest_filled_state_shares": {"Si": 0.02, "O": 0.8, "Hf": 0.0, "U": 0.17, "La": 0.0}, "lowest_empty_state_shares": {"Si": 0.0, "O": 0.1, "Hf": 0.0, "U": 0.89, "La": 0.0}, "threshold_shift_V": 0.0, "largest_force_left_eV_per_angstrom": 0.315, "dopants": {"La": {"effective_coordination_number": 5.08, "oxygen_bond_angstrom": 2.422, "share_of_its_oxygens_on_Si": 0.35, "share_of_its_oxygens_on_Hf": 0.7}, "U": {"effective_coordination_number": 4.27, "oxygen_bond_angstrom": 1.998, "share_of_its_oxygens_on_Si": 0.26, "share_of_its_oxygens_on_Hf": 0.42}}, "Si_O_Si_bridges": 40, "oxygens_on_one_Si": 16, "O_O_bonds": 0}, "structure_from_the_learned_potentials": {"cell_angstrom": [10.5, 10.5, 31.0], "elements": "Si O Si O O O O Si Si Si O Si Si O O O O O Si O O O Si Si O O Si O O Si Si O Si O O O O O Si O O Si O O O O O Si Si O O O O Si Si O O O O O O Si Si O O O O Si O Si O O O Hf Hf O Hf Hf O Hf Hf O O O O O O O O O Hf Hf Hf O O O O O O O Hf Hf Hf Hf O O O O Hf O O O Hf O O Hf O O O O O Hf O O O O O Hf O O O O Hf O Hf Hf Hf Hf O O O O O Hf U U O O U La La O O La U O O O O O La O O O O O O O O O", "tags": "11111001000011011001110101010110000100111000010100101100000111001011101122211121121121111122211112121112121211111212221211212212111211111211122111111111111111111111111111", "positions_angstrom": [[7.317, 6.823, 10.267], [0.204, 10.266, 12.422], [2.914, 3.401, 10.614], [0.128, 9.829, 18.7], [7.315, 0.29, 10.229], [4.228, 0.771, 6.329], [3.615, 0.023, 8.684], [10.327, 6.43, 10.477], [8.544, 1.323, 6.445], [1.654, 8.799, 6.949], [7.317, 7.693, 6.426], [6.32, 3.353, 6.481], [6.867, 4.079, 11.747], [6.883, 3.2, 10.361], [10.498, 6.438, 8.87], [6.737, 5.658, 11.281], [8.854, 7.059, 10.696], [3.289, 8.769, 6.78], [4.272, 9.977, 7.299], [6.616, 8.25, 10.653], [3.417, 0.13, 15.692], [3.875, 2.706, 19.084], [1.027, 1.058, 6.16], [5.637, 3.326, 9.353], [3.034, 5.487, 8.346], [4.333, 2.6, 10.076], [7.544, 6.204, 7.069], [0.981, 7.276, 11.191], [8.376, 9.32, 8.309], [4.967, 0.664, 15.628], [9.883, 3.665, 11.923], [3.107, 3.1, 7.455], [0.102, 6.146, 7.29], [7.594, 2.522, 5.896], [7.888, 10.376, 6.029], [10.177, 2.217, 11.238], [9.104, 5.886, 6.762], [1.35, 9.315, 8.491], [2.218, 7.303, 15.464], [9.909, 10.495, 9.983], [10.256, 4.864, 10.917], [2.081, 4.222, 7.99], [1.308, 1.248, 7.766], [0.946, 4.78, 6.983], [2.177, 1.953, 5.382], [0.404, 3.738, 13.162], [8.712, 1.345, 8.089], [6.748, 9.737, 11.368], [7.343, 9.203, 7.029], [6.665, 4.953, 6.488], [2.766, 3.873, 16.682], [1.139, 9.95, 5.902], [5.237, 10.35, 11.613], [3.927, 5.784, 9.667], [8.544, 0.18, 9.213], [5.803, 9.532, 7.421], [6.145, 2.661, 7.959], [0.892, 7.412, 6.641], [7.179, 6.339, 8.648], [8.341, 3.852, 12.403], [1.756, 3.494, 9.45], [0.241, 0.711, 11.151], [2.012, 0.276, 8.877], [4.918, 3.121, 5.644], [3.295, 4.943, 10.933], [10.025, 1.533, 5.8], [1.771, 0.537, 10.449], [2.407, 10.12, 14.496], [5.217, 4.872, 9.207], [3.613, 2.255, 6.155], [4.004, 7.306, 10.095], [5.146, 1.432, 14.211], [2.075, 9.674, 23.769], [9.081, 8.003, 24.899], [0.342, 5.566, 23.291], [0.158, 9.09, 21.316], [9.056, 2.574, 22.652], [5.883, 9.082, 17.868], [9.09, 4.577, 23.796], [5.736, 2.613, 18.409], [5.73, 7.845, 21.106], [7.332, 6.758, 25.027], [7.576, 7.794, 16.955], [7.381, 3.652, 22.217], [5.579, 1.61, 24.473], [9.896, 6.406, 17.105], [5.175, 9.778, 20.897], [3.509, 6.502, 16.057], [2.463, 9.677, 20.39], [7.513, 9.102, 21.325], [3.822, 0.275, 24.306], [7.323, 0.274, 24.318], [5.578, 8.011, 24.893], [7.384, 6.429, 21.393], [3.836, 3.753, 22.191], [8.718, 4.035, 17.632], [9.052, 1.49, 14.042], [3.834, 9.197, 25.609], [0.921, 0.024, 14.923], [9.082, 1.607, 24.489], [2.198, 9.19, 18.185], [4.434, 1.537, 12.37], [0.447, 0.568, 20.509], [3.842, 5.569, 23.289], [0.431, 1.148, 22.526], [2.081, 1.611, 24.471], [1.86, 7.375, 19.203], [2.07, 7.104, 23.092], [3.855, 0.812, 20.235], [3.834, 1.195, 22.446], [7.196, 1.132, 22.51], [2.033, 1.864, 20.72], [2.1, 2.679, 22.653], [5.592, 4.583, 23.786], [5.232, 1.998, 16.564], [0.321, 0.273, 24.316], [5.572, 7.103, 23.087], [3.831, 6.756, 25.03], [3.81, 6.794, 21.25], [0.327, 9.193, 25.618], [9.703, 4.452, 15.255], [7.105, 0.481, 20.428], [7.321, 9.196, 25.618], [1.41, 8.227, 16.588], [2.091, 4.581, 23.788], [0.332, 6.752, 25.036], [9.046, 1.213, 20.903], [7.347, 5.567, 23.289], [0.315, 6.368, 21.356], [5.764, 7.421, 19.175], [7.731, 9.652, 18.8], [5.58, 9.676, 23.757], [2.021, 2.692, 18.174], [5.69, 2.021, 20.647], [9.283, 2.08, 17.536], [9.023, 7.874, 21.238], [5.586, 2.688, 22.674], [2.078, 8.006, 24.898], [9.045, 0.18, 16.628], [5.947, 9.965, 16.04], [0.272, 3.666, 22.125], [9.084, 7.1, 23.091], [9.075, 9.67, 23.772], [1.918, 7.834, 21.128], [1.204, 4.032, 15.01], [8.415, 5.72, 16.187], [5.578, 4.455, 17.631], [2.567, 8.447, 14.278], [9.319, 10.225, 14.2], [3.787, 5.96, 18.373], [10.224, 5.123, 19.385], [2.525, 0.677, 18.402], [0.077, 2.138, 19.016], [2.714, 8.561, 11.512], [9.224, 8.802, 17.652], [9.26, 7.436, 19.279], [3.974, 8.548, 17.781], [5.397, 0.394, 18.724], [1.737, 4.514, 19.035], [6.97, 5.297, 15.113], [4.847, 4.044, 15.287], [2.708, 2.508, 11.905], [7.676, 9.767, 12.695], [5.645, 3.468, 12.634], [3.021, 0.136, 13.08], [2.882, 3.766, 14.157], [1.269, 6.165, 14.81], [7.616, 1.841, 18.729], [9.358, 8.486, 14.875], [0.564, 2.552, 16.549]]}, "structure_after_r2SCAN": {"cell_angstrom": [10.5, 10.5, 31.0], "elements": "Si O Si O O O O Si Si Si O Si Si O O O O O Si O O O Si Si O O Si O O Si Si O Si O O O O O Si O O Si O O O O O Si Si O O O O Si Si O O O O O O Si Si O O O O Si O Si O O O Hf Hf O Hf Hf O Hf Hf O O O O O O O O O Hf Hf Hf O O O O O O O Hf Hf Hf Hf O O O O Hf O O O Hf O O Hf O O O O O Hf O O O O O Hf O O O O Hf O Hf Hf Hf Hf O O O O O Hf U U O O U La La O O La U O O O O O La O O O O O O O O O", "tags": "11111001000011011001110101010110000100111000010100101100000111001011101122211121121121111122211112121112121211111212221211212212111211111211122111111111111111111111111111", "positions_angstrom": [[7.356, 6.838, 10.247], [0.178, 10.341, 12.423], [2.926, 3.455, 10.637], [0.134, 10.094, 18.664], [7.318, 0.31, 10.231], [4.228, 0.771, 6.329], [3.615, 0.023, 8.684], [10.378, 6.463, 10.484], [8.544, 1.323, 6.445], [1.654, 8.799, 6.949], [7.317, 7.693, 6.426], [6.32, 3.353, 6.481], [6.926, 4.128, 11.718], [6.901, 3.217, 10.356], [10.498, 6.438, 8.87], [6.752, 5.694, 11.264], [8.889, 7.045, 10.707], [3.289, 8.769, 6.78], [4.272, 9.977, 7.299], [6.659, 8.262, 10.634], [3.402, 0.378, 15.64], [3.816, 2.963, 18.95], [1.027, 1.058, 6.16], [5.649, 3.329, 9.353], [3.034, 5.487, 8.346], [4.348, 2.606, 10.121], [7.544, 6.204, 7.069], [1.022, 7.363, 11.152], [8.376, 9.32, 8.309], [4.965, 0.868, 15.562], [9.965, 3.696, 11.97], [3.107, 3.1, 7.455], [0.102, 6.146, 7.29], [7.594, 2.522, 5.896], [7.888, 10.376, 6.029], [10.25, 2.284, 11.212], [9.104, 5.886, 6.762], [1.35, 9.315, 8.491], [1.956, 7.575, 15.531], [9.915, 10.526, 9.984], [10.422, 4.935, 11.047], [2.081, 4.222, 7.99], [1.308, 1.248, 7.766], [0.946, 4.78, 6.983], [2.177, 1.953, 5.382], [0.413, 3.636, 13.279], [8.712, 1.345, 8.089], [6.754, 9.737, 11.346], [7.343, 9.203, 7.029], [6.665, 4.953, 6.488], [2.869, 3.53, 16.134], [1.139, 9.95, 5.902], [5.223, 10.306, 11.582], [3.956, 5.803, 9.635], [8.544, 0.18, 9.213], [5.803, 9.532, 7.421], [6.145, 2.661, 7.959], [0.892, 7.412, 6.641], [7.179, 6.339, 8.648], [8.402, 3.903, 12.35], [1.78, 3.506, 9.467], [0.253, 0.761, 11.132], [2.012, 0.276, 8.877], [4.918, 3.121, 5.644], [3.339, 4.988, 10.921], [10.025, 1.533, 5.8], [1.79, 0.575, 10.449], [2.382, 10.316, 14.471], [5.227, 4.867, 9.186], [3.613, 2.255, 6.155], [4.051, 7.329, 10.048], [5.14, 1.566, 14.109], [2.078, 9.96, 23.725], [9.084, 8.288, 24.855], [0.344, 5.852, 23.247], [0.176, 9.394, 21.268], [9.067, 2.886, 22.627], [5.873, 9.38, 17.853], [9.093, 4.862, 23.752], [5.689, 2.898, 18.288], [5.767, 8.164, 21.092], [7.334, 7.043, 24.983], [7.566, 8.129, 16.946], [7.375, 3.947, 22.19], [5.582, 1.896, 24.429], [9.832, 6.742, 17.027], [5.228, 10.104, 20.832], [3.071, 6.589, 16.191], [2.531, 9.906, 20.332], [7.557, 9.422, 21.257], [3.825, 0.56, 24.262], [7.326, 0.56, 24.274], [5.581, 8.296, 24.848], [7.386, 6.745, 21.355], [3.832, 4.036, 22.15], [8.706, 4.418, 17.502], [8.922, 1.615, 13.882], [3.836, 9.482, 25.565], [0.903, 0.274, 14.864], [9.084, 1.892, 24.445], [2.211, 9.426, 18.19], [4.435, 1.532, 12.268], [0.417, 0.879, 20.453], [3.844, 5.855, 23.245], [0.398, 1.44, 22.486], [2.083, 1.896, 24.427], [1.841, 7.583, 19.184], [2.073, 7.389, 23.048], [3.849, 1.107, 20.193], [3.845, 1.474, 22.4], [7.208, 1.426, 22.457], [2.018, 2.118, 20.699], [2.097, 2.956, 22.625], [5.594, 4.869, 23.742], [5.335, 2.213, 16.433], [0.323, 0.558, 24.272], [5.575, 7.388, 23.043], [3.834, 7.041, 24.986], [3.828, 7.088, 21.202], [0.33, 9.478, 25.574], [9.474, 4.881, 14.964], [7.108, 0.809, 20.373], [7.324, 9.481, 25.574], [1.224, 8.57, 16.64], [2.093, 4.866, 23.744], [0.334, 7.037, 24.992], [9.056, 1.582, 20.815], [7.349, 5.852, 23.245], [0.316, 6.646, 21.29], [5.788, 7.745, 19.164], [7.743, 9.997, 18.732], [5.583, 9.961, 23.713], [2.048, 2.859, 17.89], [5.667, 2.34, 20.576], [9.212, 2.447, 17.455], [9.045, 8.165, 21.204], [5.588, 2.974, 22.63], [2.08, 8.292, 24.854], [9.052, 0.488, 16.564], [5.926, 10.161, 15.987], [0.292, 3.956, 22.108], [9.087, 7.385, 23.047], [9.078, 9.956, 23.728], [1.928, 8.108, 21.099], [1.28, 4.436, 14.938], [8.378, 6.072, 15.989], [5.504, 4.706, 17.478], [2.52, 8.643, 14.38], [9.287, 10.386, 14.148], [3.885, 6.259, 18.372], [10.389, 5.561, 19.132], [2.509, 0.907, 18.344], [0.125, 2.372, 18.807], [2.792, 8.574, 11.477], [9.242, 9.115, 17.587], [9.282, 7.792, 19.224], [3.965, 8.756, 17.686], [5.358, 0.693, 18.642], [1.816, 4.767, 18.495], [6.845, 5.637, 14.996], [4.91, 4.151, 14.974], [2.748, 2.624, 11.981], [7.661, 9.79, 12.685], [5.697, 3.572, 12.629], [3.031, 0.211, 13.028], [2.812, 4.765, 13.905], [0.926, 6.559, 14.8], [7.594, 2.19, 18.652], [9.317, 8.681, 14.966], [0.4, 3.119, 16.362]]}, "run_times": ["melt and quench of 2 cells with the learned potential PET-MAD, 64 runs (170 atoms): 2,102 to 7,234 s each on 4 vCPUs (AMD EPYC, Intel Xeon).", "r²SCAN relaxation, 128 runs (170 atoms): 391 to 4,549 s each on 16 vCPUs (AMD EPYC, Intel Xeon).", "HSE06 single point, 4 runs (170 atoms): 601 to 2,364 s each on 16 vCPUs (AMD EPYC, Intel Xeon)."]}